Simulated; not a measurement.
{"material": "amorphous Al₀.₆Y₀.₄O₁.₅ on 4H-SiC", "family": "amorphous insulators on GaN and silicon carbide", "design": {"channel": "4H-SiC", "host": "Al", "guest": "Y", "share": 0.4, "nitrogen": 0}, "what": "one periodic stack of amorphous Al₀.₆Y₀.₄O₁.₅ and 4H-SiC(0001), with two interfaces", "formula": "Al25Y17C120H24O75Si120", "method": "Quenched from the melt with the learned potential PET-MAD, and partly relaxed in r²SCAN with the channel's inner planes held. The barriers use this stack's line-up, HSE06 edges for the channel, and dielectric-dependent PBE0 edges for the vibrating glass. The channel is two mirrored halves, whose backs are capped with hydrogen and face each other across a gap.", "check_against_measurements": {"summary": "Barriers for holes were compared with 18 photoemission values from three groups, mostly of simple oxides on GaN. A change of insulator within one group's values was 0.63 eV off, against 1.03 eV for predicting no change, but among the metal oxides alone it was hardly better than predicting no change. Barriers for electrons failed the same check (1.6 eV off, no better than no change), and oxynitrides, the interface's own dipole and the other properties are unchecked.", "properties": {"barrier for holes": {"bar": "missed, with an error in a change of 0.63 eV, where 0.5 was allowed and predicting no change gives 1.03", "least_change_taken_as_resolved": "0.65 eV"}}, "failed": {"barrier for electrons": "an error in a change of 1.63 eV, against a bar of 0.50 and 1.60 for predicting no change"}}, "known_limit": "Against 12 measured cases on GaN and SiC, ten of this method's conduction edges were within about 0.8 eV, as often high as low. MgO's was about 3 eV too low, and that of an oxide of Al and Ti 1.5 eV too high. So a change in the barrier for electrons between insulators was no better than predicting none.", "caveats": ["By our own rule, a cell is partly crystallised if its cations' strongest Bragg peak is over half a perfect crystal's. Glassy ones have 0.15 to 0.4 of it, and some lie between.", "The hybrid's gaps of these glasses can miss those of real films by about 2 eV either way. Silica's is 9.9 eV against a measured 8.9 (Afanas'ev and Stesmans, 2000), and MgO's barriers on GaN are 2.3 eV for holes and 0.1 for electrons, against a measured 1.2 and 2.8 (Supardan and colleagues, 2019)."], "against_photoemission": "This very pair wasn't compared. In the check's Al₂O₃ on 4H-SiC, the insulator's conduction edge over the channel's valence edge is 0.82 eV below one group's measured value, and the barrier for holes is 0.71 eV above one group's measured value. This design may miss by another amount.", "quench_ps": 13.8, "partly_crystallised": false, "strongest_bragg_peak_of_the_cations": 0.196, "barriers_ev": {"electrons": 0.561, "holes": 2.936}, "r2scan_gap_at_one_k_point_ev": 3.048, "largest_force_left_ev_angstrom": 0.044, "structure_from_learned_potential": {"lattice_angstrom": [[9.228, 5.328, 0.0], [-9.228, 5.328, 0.0], [0.0, 0.0, 45.213]], "sites_fractional": [["Si", 0.9985, 0.497, 0.6081], ["Si", 0.1588, 0.8336, 0.6071], ["Si", 0.9932, 0.0046, 0.6074], ["Si", 0.1691, 0.3321, 0.6065], ["Si", 0.3241, 0.6603, 0.6074], ["Si", 0.3349, 0.1681, 0.6071], ["Si", 0.495, 0.4976, 0.605], ["Si", 0.661, 0.8285, 0.6055], ["Si", 0.4913, 0.9932, 0.607], ["Si", 0.666, 0.3384, 0.6053], ["Si", 0.8293, 0.6637, 0.6053], ["Si", 0.8237, 0.1654, 0.6057], ["C", 0.1614, 0.6668, 0.5931], ["C", 0.328, 0.9982, 0.593], ["C", 0.165, 0.1647, 0.5933], ["C", 0.3301, 0.4991, 0.592], ["C", 0.4931, 0.8283, 0.593], ["C", 0.4979, 0.3333, 0.5913], ["C", 0.6633, 0.6632, 0.5916], ["C", 0.8277, 0.9998, 0.5922], ["C", 0.6583, 0.1654, 0.5927], ["C", 0.8353, 0.5005, 0.5921], ["C", 0.9938, 0.8359, 0.5935], ["C", 0.9987, 0.3307, 0.5933], ["Si", 0.1657, 0.6667, 0.5511], ["Si", 0.3325, 0.9997, 0.5509], ["Si", 0.1663, 0.1662, 0.5509], ["Si", 0.3327, 0.5, 0.5503], ["Si", 0.4983, 0.8322, 0.5509], ["Si", 0.4995, 0.3331, 0.5501], ["Si", 0.666, 0.6658, 0.5501], ["Si", 0.8327, 0.0001, 0.5505], ["Si", 0.6648, 0.1662, 0.5506], ["Si", 0.8343, 0.5002, 0.5504], ["Si", 0.999, 0.8341, 0.5509], ["Si", 0.0001, 0.3332, 0.551], ["C", 0.1667, 0.5, 0.5366], ["C", 0.3333, 0.8333, 0.5366], ["C", 0.1667, 1.0, 0.5366], ["C", 0.3333, 0.3333, 0.5366], ["C", 0.5, 0.6667, 0.5366], ["C", 0.5, 0.1667, 0.5366], ["C", 0.6667, 0.5, 0.5366], ["C", 0.8333, 0.8333, 0.5366], ["C", 0.6667, 1.0, 0.5366], ["C", 0.8333, 0.3333, 0.5366], ["C", 0.0, 0.6667, 0.5366], ["C", 0.0, 0.1667, 0.5366], ["Si", 0.1667, 0.5, 0.4947], ["Si", 0.3333, 0.8333, 0.4947], ["Si", 0.1667, 1.0, 0.4947], ["Si", 0.3333, 0.3333, 0.4947], ["Si", 0.5, 0.6667, 0.4947], ["Si", 0.5, 0.1667, 0.4947], ["Si", 0.6667, 0.5, 0.4947], ["Si", 0.8333, 0.8333, 0.4947], ["Si", 0.6667, 1.0, 0.4947], ["Si", 0.8333, 0.3333, 0.4947], ["Si", 0.0, 0.6667, 0.4947], ["Si", 0.0, 0.1667, 0.4947], ["C", 0.1667, 0.6667, 0.4808], ["C", 0.3333, 0.0, 0.4808], ["C", 0.1667, 0.1667, 0.4808], ["C", 0.3333, 0.5, 0.4808], ["C", 0.5, 0.8333, 0.4808], ["C", 0.5, 0.3333, 0.4808], ["C", 0.6667, 0.6667, 0.4808], ["C", 0.8333, 0.0, 0.4808], ["C", 0.6667, 0.1667, 0.4808], ["C", 0.8333, 0.5, 0.4808], ["C", 0.0, 0.8333, 0.4808], ["C", 0.0, 0.3333, 0.4808], ["Si", 0.1667, 0.6667, 0.439], ["Si", 0.3333, 0.0, 0.439], ["Si", 0.1667, 0.1667, 0.439], ["Si", 0.3333, 0.5, 0.439], ["Si", 0.5, 0.8333, 0.439], ["Si", 0.5, 0.3333, 0.439], ["Si", 0.6667, 0.6667, 0.439], ["Si", 0.8333, 0.0, 0.439], ["Si", 0.6667, 0.1667, 0.439], ["Si", 0.8333, 0.5, 0.439], ["Si", 0.0, 0.8333, 0.439], ["Si", 0.0, 0.3333, 0.439], ["C", 1.0, 0.5, 0.4252], ["C", 0.1667, 0.8333, 0.4252], ["C", 0.0, 0.0, 0.4252], ["C", 0.1667, 0.3333, 0.4252], ["C", 0.3333, 0.6667, 0.4252], ["C", 0.3333, 0.1667, 0.4252], ["C", 0.5, 0.5, 0.4252], ["C", 0.6667, 0.8333, 0.4252], ["C", 0.5, 1.0, 0.4252], ["C", 0.6667, 0.3333, 0.4252], ["C", 0.8333, 0.6667, 0.4252], ["C", 0.8333, 0.1667, 0.4252], ["Si", 1.0, 0.5, 0.3834], ["Si", 0.1667, 0.8333, 0.3834], ["Si", 0.0, 0.0, 0.3834], ["Si", 0.1667, 0.3333, 0.3834], ["Si", 0.3333, 0.6667, 0.3834], ["Si", 0.3333, 0.1667, 0.3834], ["Si", 0.5, 0.5, 0.3834], ["Si", 0.6667, 0.8333, 0.3834], ["Si", 0.5, 1.0, 0.3834], ["Si", 0.6667, 0.3333, 0.3834], ["Si", 0.8333, 0.6667, 0.3834], ["Si", 0.8333, 0.1667, 0.3834], ["C", 0.1667, 0.6667, 0.3694], ["C", 0.3333, 0.0, 0.3694], ["C", 0.1667, 0.1667, 0.3694], ["C", 0.3333, 0.5, 0.3694], ["C", 0.5, 0.8333, 0.3694], ["C", 0.5, 0.3333, 0.3694], ["C", 0.6667, 0.6667, 0.3694], ["C", 0.8333, 0.0, 0.3694], ["C", 0.6667, 0.1667, 0.3694], ["C", 0.8333, 0.5, 0.3694], ["C", 0.0, 0.8333, 0.3694], ["C", 0.0, 0.3333, 0.3694], ["H", 0.1667, 0.6667, 0.3457], ["H", 0.3333, 0.0, 0.3457], ["H", 0.1667, 0.1667, 0.3457], ["H", 0.3333, 0.5, 0.3457], ["H", 0.5, 0.8333, 0.3457], ["H", 0.5, 0.3333, 0.3457], ["H", 0.6667, 0.6667, 0.3457], ["H", 0.8333, 0.0, 0.3457], ["H", 0.6667, 0.1667, 0.3457], ["H", 0.8333, 0.5, 0.3457], ["H", 0.0, 0.8333, 0.3457], ["H", 0.0, 0.3333, 0.3457], ["Si", 0.0011, 0.5056, 0.9996], ["Si", 0.1719, 0.8409, 0.9991], ["Si", 0.0048, 0.0042, 0.0002], ["Si", 0.1697, 0.3423, 0.9984], ["Si", 0.3378, 0.6741, 0.0016], ["Si", 0.3428, 0.1726, 0.0002], ["Si", 0.5045, 0.5089, 0.998], ["Si", 0.6752, 0.8409, 0.002], ["Si", 0.5049, 0.0037, 0.0011], ["Si", 0.6689, 0.3345, 0.9996], ["Si", 0.8339, 0.6707, 0.9981], ["Si", 0.837, 0.1702, 0.9995], ["C", 0.1687, 0.672, 0.0137], ["C", 0.3373, 0.0038, 0.0144], ["C", 0.1728, 0.1742, 0.0119], ["C", 0.3355, 0.5047, 0.0132], ["C", 0.5047, 0.8375, 0.0143], ["C", 0.5045, 0.341, 0.0134], ["C", 0.6702, 0.6711, 0.0139], ["C", 0.8407, 0.0067, 0.015], ["C", 0.6706, 0.1689, 0.0142], ["C", 0.8349, 0.5039, 0.0128], ["C", 0.0034, 0.8365, 0.0129], ["C", 0.0029, 0.339, 0.0129], ["Si", 0.1665, 0.6676, 0.0557], ["Si", 0.3338, 0.0005, 0.0559], ["Si", 0.1678, 0.1685, 0.0551], ["Si", 0.3335, 0.5003, 0.0554], ["Si", 0.5007, 0.834, 0.0562], ["Si", 0.5009, 0.335, 0.0552], ["Si", 0.6673, 0.6668, 0.0555], ["Si", 0.8348, 0.0012, 0.0561], ["Si", 0.6674, 0.167, 0.0557], ["Si", 0.8335, 0.5007, 0.0551], ["Si", 0.0003, 0.8335, 0.0552], ["Si", 0.0005, 0.3343, 0.0553], ["C", 0.1667, 0.5, 0.0695], ["C", 0.3333, 0.8333, 0.0695], ["C", 0.1667, 1.0, 0.0695], ["C", 0.3333, 0.3333, 0.0695], ["C", 0.5, 0.6667, 0.0695], ["C", 0.5, 0.1667, 0.0695], ["C", 0.6667, 0.5, 0.0695], ["C", 0.8333, 0.8333, 0.0695], ["C", 0.6667, 1.0, 0.0695], ["C", 0.8333, 0.3333, 0.0695], ["C", 0.0, 0.6667, 0.0695], ["C", 0.0, 0.1667, 0.0695], ["Si", 0.1667, 0.5, 0.1114], ["Si", 0.3333, 0.8333, 0.1114], ["Si", 0.1667, 1.0, 0.1114], ["Si", 0.3333, 0.3333, 0.1114], ["Si", 0.5, 0.6667, 0.1114], ["Si", 0.5, 0.1667, 0.1114], ["Si", 0.6667, 0.5, 0.1114], ["Si", 0.8333, 0.8333, 0.1114], ["Si", 0.6667, 1.0, 0.1114], ["Si", 0.8333, 0.3333, 0.1114], ["Si", 0.0, 0.6667, 0.1114], ["Si", 0.0, 0.1667, 0.1114], ["C", 0.1667, 0.6667, 0.1253], ["C", 0.3333, 0.0, 0.1253], ["C", 0.1667, 0.1667, 0.1253], ["C", 0.3333, 0.5, 0.1253], ["C", 0.5, 0.8333, 0.1253], ["C", 0.5, 0.3333, 0.1253], ["C", 0.6667, 0.6667, 0.1253], ["C", 0.8333, 0.0, 0.1253], ["C", 0.6667, 0.1667, 0.1253], ["C", 0.8333, 0.5, 0.1253], ["C", 0.0, 0.8333, 0.1253], ["C", 0.0, 0.3333, 0.1253], ["Si", 0.1667, 0.6667, 0.1671], ["Si", 0.3333, 0.0, 0.1671], ["Si", 0.1667, 0.1667, 0.1671], ["Si", 0.3333, 0.5, 0.1671], ["Si", 0.5, 0.8333, 0.1671], ["Si", 0.5, 0.3333, 0.1671], ["Si", 0.6667, 0.6667, 0.1671], ["Si", 0.8333, 0.0, 0.1671], ["Si", 0.6667, 0.1667, 0.1671], ["Si", 0.8333, 0.5, 0.1671], ["Si", 0.0, 0.8333, 0.1671], ["Si", 0.0, 0.3333, 0.1671], ["C", 1.0, 0.5, 0.1809], ["C", 0.1667, 0.8333, 0.1809], ["C", 0.0, 0.0, 0.1809], ["C", 0.1667, 0.3333, 0.1809], ["C", 0.3333, 0.6667, 0.1809], ["C", 0.3333, 0.1667, 0.1809], ["C", 0.5, 0.5, 0.1809], ["C", 0.6667, 0.8333, 0.1809], ["C", 0.5, 1.0, 0.1809], ["C", 0.6667, 0.3333, 0.1809], ["C", 0.8333, 0.6667, 0.1809], ["C", 0.8333, 0.1667, 0.1809], ["Si", 1.0, 0.5, 0.2228], ["Si", 0.1667, 0.8333, 0.2228], ["Si", 0.0, 0.0, 0.2228], ["Si", 0.1667, 0.3333, 0.2228], ["Si", 0.3333, 0.6667, 0.2228], ["Si", 0.3333, 0.1667, 0.2228], ["Si", 0.5, 0.5, 0.2228], ["Si", 0.6667, 0.8333, 0.2228], ["Si", 0.5, 1.0, 0.2228], ["Si", 0.6667, 0.3333, 0.2228], ["Si", 0.8333, 0.6667, 0.2228], ["Si", 0.8333, 0.1667, 0.2228], ["C", 0.1667, 0.6667, 0.2367], ["C", 0.3333, 0.0, 0.2367], ["C", 0.1667, 0.1667, 0.2367], ["C", 0.3333, 0.5, 0.2367], ["C", 0.5, 0.8333, 0.2367], ["C", 0.5, 0.3333, 0.2367], ["C", 0.6667, 0.6667, 0.2367], ["C", 0.8333, 0.0, 0.2367], ["C", 0.6667, 0.1667, 0.2367], ["C", 0.8333, 0.5, 0.2367], ["C", 0.0, 0.8333, 0.2367], ["C", 0.0, 0.3333, 0.2367], ["H", 0.1667, 0.6667, 0.2604], ["H", 0.3333, 0.0, 0.2604], ["H", 0.1667, 0.1667, 0.2604], ["H", 0.3333, 0.5, 0.2604], ["H", 0.5, 0.8333, 0.2604], ["H", 0.5, 0.3333, 0.2604], ["H", 0.6667, 0.6667, 0.2604], ["H", 0.8333, 0.0, 0.2604], ["H", 0.6667, 0.1667, 0.2604], ["H", 0.8333, 0.5, 0.2604], ["H", 0.0, 0.8333, 0.2604], ["H", 0.0, 0.3333, 0.2604], ["Al", 0.1803, 0.3143, 0.9229], ["Y", 0.1073, 0.7703, 0.7522], ["O", 0.6939, 0.8624, 0.9661], ["Y", 0.9659, 0.8262, 0.6736], ["O", 0.9242, 0.9939, 0.7362], ["O", 0.3242, 0.2886, 0.9163], ["O", 0.2325, 0.1606, 0.6961], ["O", 0.299, 0.2078, 0.8092], ["Y", 0.5479, 0.4725, 0.7272], ["Y", 0.0551, 0.3881, 0.7889], ["O", 0.2956, 0.6354, 0.6433], ["O", 0.4325, 0.7548, 0.7981], ["O", 0.777, 0.9233, 0.9136], ["O", 0.8952, 0.7244, 0.7659], ["O", 0.4569, 0.2415, 0.7426], ["O", 0.7762, 0.9733, 0.6891], ["Al", 0.5293, 0.6898, 0.7766], ["O", 0.9807, 0.0175, 0.6449], ["O", 0.7316, 0.4295, 0.7439], ["O", 0.5284, 0.5164, 0.7845], ["Al", 0.2871, 0.6645, 0.8933], ["O", 0.9094, 0.4549, 0.8179], ["O", 0.3828, 0.0068, 0.918], ["Y", 0.5882, 0.7048, 0.9302], ["Y", 0.9596, 0.6569, 0.9271], ["O", 0.3854, 0.0104, 0.7009], ["O", 0.6105, 0.5601, 0.8966], ["O", 0.2174, 0.4863, 0.9105], ["O", 0.5368, 0.3627, 0.6855], ["O", 0.1847, 0.0679, 0.8687], ["Al", 0.7588, 0.2366, 0.8226], ["O", 0.8911, 0.9085, 0.8575], ["Y", 0.1042, 0.2144, 0.7264], ["O", 0.3511, 0.1855, 0.6429], ["Y", 0.9254, 0.4165, 0.7196], ["Al", 0.9017, 0.1132, 0.6654], ["O", 0.5716, 0.2641, 0.9097], ["O", 0.7005, 0.2096, 0.714], ["O", 0.2165, 0.3314, 0.7653], ["O", 0.007, 0.4849, 0.6443], ["O", 0.077, 0.7663, 0.7047], ["Al", 0.3593, 0.6007, 0.7089], ["O", 0.0441, 0.5485, 0.759], ["O", 0.2887, 0.6927, 0.8562], ["O", 0.4753, 0.9804, 0.6432], ["O", 0.6517, 0.2599, 0.7937], ["Y", 0.7679, 0.5109, 0.7896], ["O", 0.6584, 0.311, 0.9643], ["Al", 0.1386, 0.4573, 0.6633], ["O", 0.9926, 0.9822, 0.7974], ["Y", 0.058, 0.8435, 0.8548], ["O", 0.8321, 0.6716, 0.9622], ["O", 0.4599, 0.6311, 0.7415], ["O", 0.6748, 0.3631, 0.6414], ["O", 0.1857, 0.8513, 0.9623], ["Y", 0.4516, 0.9785, 0.8037], ["O", 0.3335, 0.6853, 0.9645], ["O", 0.2717, 0.4681, 0.8162], ["Al", 0.3793, 0.6447, 0.8308], ["Y", 0.1971, 0.0445, 0.9279], ["Al", 0.9353, 0.9754, 0.8934], ["O", 0.0139, 0.5175, 0.9625], ["O", 0.4573, 0.3617, 0.8604], ["Y", 0.7903, 0.9611, 0.8226], ["O", 0.3588, 0.1644, 0.9641], ["O", 0.7089, 0.8436, 0.777], ["O", 0.1913, 0.0204, 0.7513], ["O", 0.8426, 0.1598, 0.9636], ["O", 0.7447, 0.2947, 0.8597], ["O", 0.8201, 0.6521, 0.6422], ["O", 0.9303, 0.2565, 0.7476], ["O", 0.3453, 0.4374, 0.6977], ["O", 0.6608, 0.8162, 0.6406], ["Al", 0.6517, 0.5117, 0.6604], ["O", 0.2058, 0.9, 0.8023], ["Al", 0.8513, 0.0162, 0.9474], ["Y", 0.5595, 0.0901, 0.8791], ["O", 0.169, 0.3699, 0.9609], ["Al", 0.4945, 0.3689, 0.9003], ["Al", 0.848, 0.483, 0.853], ["O", 0.893, 0.1928, 0.8122], ["Al", 0.6136, 0.2285, 0.7516], ["O", 0.9621, 0.6174, 0.8772], ["Al", 0.3353, 0.184, 0.8473], ["Al", 0.5967, 0.5544, 0.8566], ["Al", 0.3179, 0.1009, 0.7215], ["Al", 0.8877, 0.8833, 0.7663], ["O", 0.0345, 0.1422, 0.9139], ["O", 0.5568, 0.0384, 0.7601], ["O", 0.7436, 0.5591, 0.8381], ["Y", 0.5698, 0.1722, 0.6726], ["O", 0.4756, 0.7692, 0.6924], ["O", 0.0033, 0.0084, 0.9636], ["O", 0.008, 0.2782, 0.6867], ["O", 0.6899, 0.6604, 0.6893], ["O", 0.55, 0.6758, 0.8426], ["Y", 0.2897, 0.8082, 0.675], ["Al", 0.3499, 0.8498, 0.9403], ["Al", 0.5136, 0.1682, 0.945], ["O", 0.8054, 0.1608, 0.6417], ["O", 0.4212, 0.0813, 0.8455], ["Al", 0.6391, 0.7957, 0.6779], ["O", 0.5044, 0.5298, 0.9626], ["O", 0.1828, 0.5656, 0.6978], ["Al", 0.3426, 0.3816, 0.7937], ["O", 0.4938, 0.4889, 0.6416], ["O", 0.4973, 0.9999, 0.9641], ["O", 0.4495, 0.7902, 0.912], ["O", 0.6372, 0.0364, 0.8346], ["O", 0.1906, 0.3397, 0.6435], ["Al", 0.1757, 0.543, 0.9459], ["Y", 0.7352, 0.0375, 0.7347], ["Al", 0.177, 0.0424, 0.7899], ["O", 0.0102, 0.8635, 0.9055], ["O", 0.1847, 0.6942, 0.9208], ["O", 0.1417, 0.8349, 0.6436], ["Al", 0.3448, 0.3127, 0.6689]]}, "structure_after_r2scan": {"lattice_angstrom": [[9.228, 5.328, 0.0], [-9.228, 5.328, 0.0], [0.0, 0.0, 45.213]], "sites_fractional": [["Si", 0.9985, 0.4947, 0.6081], ["Si", 0.1599, 0.8316, 0.6068], ["Si", 0.9939, 0.0023, 0.6073], ["Si", 0.1689, 0.3298, 0.6064], ["Si", 0.3246, 0.658, 0.6071], ["Si", 0.335, 0.166, 0.6069], ["Si", 0.4955, 0.4953, 0.6053], ["Si", 0.6617, 0.8266, 0.6056], ["Si", 0.4918, 0.9913, 0.6068], ["Si", 0.6662, 0.3359, 0.6052], ["Si", 0.8295, 0.6615, 0.6054], ["Si", 0.8242, 0.1631, 0.6059], ["C", 0.1617, 0.6648, 0.5931], ["C", 0.3286, 0.9965, 0.5929], ["C", 0.1651, 0.1629, 0.5933], ["C", 0.3307, 0.497, 0.592], ["C", 0.494, 0.8266, 0.593], ["C", 0.4982, 0.3315, 0.5914], ["C", 0.6635, 0.6615, 0.5918], ["C", 0.8281, 0.9979, 0.5924], ["C", 0.6592, 0.1636, 0.5929], ["C", 0.8354, 0.4986, 0.5922], ["C", 0.9944, 0.8338, 0.5936], ["C", 0.9984, 0.3286, 0.5934], ["Si", 0.1657, 0.6664, 0.551], ["Si", 0.3325, 0.9994, 0.5509], ["Si", 0.1663, 0.1659, 0.5509], ["Si", 0.333, 0.4997, 0.5504], ["Si", 0.4984, 0.8318, 0.5509], ["Si", 0.4996, 0.3329, 0.5502], ["Si", 0.6659, 0.6654, 0.5503], ["Si", 0.8328, 0.9998, 0.5506], ["Si", 0.6649, 0.1659, 0.5507], ["Si", 0.8343, 0.4999, 0.5505], ["Si", 0.999, 0.8338, 0.5509], ["Si", 1.0, 0.3327, 0.551], ["C", 0.1667, 0.5, 0.5366], ["C", 0.3333, 0.8333, 0.5366], ["C", 0.1667, 1.0, 0.5366], ["C", 0.3333, 0.3333, 0.5366], ["C", 0.5, 0.6667, 0.5366], ["C", 0.5, 0.1667, 0.5366], ["C", 0.6667, 0.5, 0.5366], ["C", 0.8333, 0.8333, 0.5366], ["C", 0.6667, 1.0, 0.5366], ["C", 0.8333, 0.3333, 0.5366], ["C", 0.0, 0.6667, 0.5366], ["C", 0.0, 0.1667, 0.5366], ["Si", 0.1667, 0.5, 0.4947], ["Si", 0.3333, 0.8333, 0.4947], ["Si", 0.1667, 1.0, 0.4947], ["Si", 0.3333, 0.3333, 0.4947], ["Si", 0.5, 0.6667, 0.4947], ["Si", 0.5, 0.1667, 0.4947], ["Si", 0.6667, 0.5, 0.4947], ["Si", 0.8333, 0.8333, 0.4947], ["Si", 0.6667, 1.0, 0.4947], ["Si", 0.8333, 0.3333, 0.4947], ["Si", 0.0, 0.6667, 0.4947], ["Si", 0.0, 0.1667, 0.4947], ["C", 0.1667, 0.6667, 0.4808], ["C", 0.3333, 0.0, 0.4808], ["C", 0.1667, 0.1667, 0.4808], ["C", 0.3333, 0.5, 0.4808], ["C", 0.5, 0.8333, 0.4808], ["C", 0.5, 0.3333, 0.4808], ["C", 0.6667, 0.6667, 0.4808], ["C", 0.8333, 0.0, 0.4808], ["C", 0.6667, 0.1667, 0.4808], ["C", 0.8333, 0.5, 0.4808], ["C", 0.0, 0.8333, 0.4808], ["C", 0.0, 0.3333, 0.4808], ["Si", 0.1667, 0.6667, 0.439], ["Si", 0.3333, 0.0, 0.439], ["Si", 0.1667, 0.1667, 0.439], ["Si", 0.3333, 0.5, 0.439], ["Si", 0.5, 0.8333, 0.439], ["Si", 0.5, 0.3333, 0.439], ["Si", 0.6667, 0.6667, 0.439], ["Si", 0.8333, 0.0, 0.439], ["Si", 0.6667, 0.1667, 0.439], ["Si", 0.8333, 0.5, 0.439], ["Si", 0.0, 0.8333, 0.439], ["Si", 0.0, 0.3333, 0.439], ["C", 1.0, 0.5, 0.4252], ["C", 0.1667, 0.8333, 0.4252], ["C", 0.0, 0.0, 0.4252], ["C", 0.1667, 0.3333, 0.4252], ["C", 0.3333, 0.6667, 0.4252], ["C", 0.3333, 0.1667, 0.4252], ["C", 0.5, 0.5, 0.4252], ["C", 0.6667, 0.8333, 0.4252], ["C", 0.5, 1.0, 0.4252], ["C", 0.6667, 0.3333, 0.4252], ["C", 0.8333, 0.6667, 0.4252], ["C", 0.8333, 0.1667, 0.4252], ["Si", 1.0, 0.5, 0.3834], ["Si", 0.1667, 0.8333, 0.3834], ["Si", 0.0, 0.0, 0.3834], ["Si", 0.1667, 0.3333, 0.3834], ["Si", 0.3333, 0.6667, 0.3834], ["Si", 0.3333, 0.1667, 0.3834], ["Si", 0.5, 0.5, 0.3834], ["Si", 0.6667, 0.8333, 0.3834], ["Si", 0.5, 1.0, 0.3834], ["Si", 0.6667, 0.3333, 0.3834], ["Si", 0.8333, 0.6667, 0.3834], ["Si", 0.8333, 0.1667, 0.3834], ["C", 0.1667, 0.6667, 0.3694], ["C", 0.3333, 0.0, 0.3694], ["C", 0.1667, 0.1667, 0.3694], ["C", 0.3333, 0.5, 0.3694], ["C", 0.5, 0.8333, 0.3694], ["C", 0.5, 0.3333, 0.3694], ["C", 0.6667, 0.6667, 0.3694], ["C", 0.8333, 0.0, 0.3694], ["C", 0.6667, 0.1667, 0.3694], ["C", 0.8333, 0.5, 0.3694], ["C", 0.0, 0.8333, 0.3694], ["C", 0.0, 0.3333, 0.3694], ["H", 0.1667, 0.6667, 0.3457], ["H", 0.3333, 0.0, 0.3457], ["H", 0.1667, 0.1667, 0.3457], ["H", 0.3333, 0.5, 0.3457], ["H", 0.5, 0.8333, 0.3457], ["H", 0.5, 0.3333, 0.3457], ["H", 0.6667, 0.6667, 0.3457], ["H", 0.8333, 0.0, 0.3457], ["H", 0.6667, 0.1667, 0.3457], ["H", 0.8333, 0.5, 0.3457], ["H", 0.0, 0.8333, 0.3457], ["H", 0.0, 0.3333, 0.3457], ["Si", 0.0015, 0.5033, 0.9994], ["Si", 0.1715, 0.8383, 0.9988], ["Si", 0.0039, 0.002, 0.9998], ["Si", 0.1694, 0.3391, 0.9983], ["Si", 0.3367, 0.6713, 0.0018], ["Si", 0.342, 0.1695, 0.9996], ["Si", 0.5036, 0.5062, 0.9982], ["Si", 0.6726, 0.8371, 0.0023], ["Si", 0.5042, 0.0014, 0.0014], ["Si", 0.6681, 0.3324, 0.9995], ["Si", 0.8333, 0.6686, 0.9979], ["Si", 0.8355, 0.1681, 0.9995], ["C", 0.1681, 0.67, 0.0138], ["C", 0.3366, 0.0017, 0.0143], ["C", 0.1723, 0.1716, 0.0116], ["C", 0.3347, 0.5023, 0.0132], ["C", 0.5035, 0.8352, 0.0146], ["C", 0.5034, 0.3384, 0.0132], ["C", 0.6696, 0.6687, 0.0139], ["C", 0.8392, 0.0042, 0.0148], ["C", 0.67, 0.1675, 0.0143], ["C", 0.8349, 0.5019, 0.0125], ["C", 0.003, 0.8347, 0.0126], ["C", 0.0025, 0.3364, 0.0127], ["Si", 0.1663, 0.6673, 0.0556], ["Si", 0.3335, 0.0001, 0.0557], ["Si", 0.1679, 0.168, 0.0549], ["Si", 0.3333, 0.4998, 0.0553], ["Si", 0.5004, 0.8336, 0.0562], ["Si", 0.5006, 0.3345, 0.0551], ["Si", 0.6673, 0.6664, 0.0555], ["Si", 0.8346, 0.0008, 0.056], ["Si", 0.6673, 0.1667, 0.0557], ["Si", 0.8334, 0.5004, 0.055], ["Si", 0.0003, 0.8332, 0.055], ["Si", 0.0004, 0.3338, 0.0552], ["C", 0.1667, 0.5, 0.0695], ["C", 0.3333, 0.8333, 0.0695], ["C", 0.1667, 1.0, 0.0695], ["C", 0.3333, 0.3333, 0.0695], ["C", 0.5, 0.6667, 0.0695], ["C", 0.5, 0.1667, 0.0695], ["C", 0.6667, 0.5, 0.0695], ["C", 0.8333, 0.8333, 0.0695], ["C", 0.6667, 1.0, 0.0695], ["C", 0.8333, 0.3333, 0.0695], ["C", 0.0, 0.6667, 0.0695], ["C", 0.0, 0.1667, 0.0695], ["Si", 0.1667, 0.5, 0.1114], ["Si", 0.3333, 0.8333, 0.1114], ["Si", 0.1667, 1.0, 0.1114], ["Si", 0.3333, 0.3333, 0.1114], ["Si", 0.5, 0.6667, 0.1114], ["Si", 0.5, 0.1667, 0.1114], ["Si", 0.6667, 0.5, 0.1114], ["Si", 0.8333, 0.8333, 0.1114], ["Si", 0.6667, 1.0, 0.1114], ["Si", 0.8333, 0.3333, 0.1114], ["Si", 0.0, 0.6667, 0.1114], ["Si", 0.0, 0.1667, 0.1114], ["C", 0.1667, 0.6667, 0.1253], ["C", 0.3333, 0.0, 0.1253], ["C", 0.1667, 0.1667, 0.1253], ["C", 0.3333, 0.5, 0.1253], ["C", 0.5, 0.8333, 0.1253], ["C", 0.5, 0.3333, 0.1253], ["C", 0.6667, 0.6667, 0.1253], ["C", 0.8333, 0.0, 0.1253], ["C", 0.6667, 0.1667, 0.1253], ["C", 0.8333, 0.5, 0.1253], ["C", 0.0, 0.8333, 0.1253], ["C", 0.0, 0.3333, 0.1253], ["Si", 0.1667, 0.6667, 0.1671], ["Si", 0.3333, 0.0, 0.1671], ["Si", 0.1667, 0.1667, 0.1671], ["Si", 0.3333, 0.5, 0.1671], ["Si", 0.5, 0.8333, 0.1671], ["Si", 0.5, 0.3333, 0.1671], ["Si", 0.6667, 0.6667, 0.1671], ["Si", 0.8333, 0.0, 0.1671], ["Si", 0.6667, 0.1667, 0.1671], ["Si", 0.8333, 0.5, 0.1671], ["Si", 0.0, 0.8333, 0.1671], ["Si", 0.0, 0.3333, 0.1671], ["C", 1.0, 0.5, 0.1809], ["C", 0.1667, 0.8333, 0.1809], ["C", 0.0, 0.0, 0.1809], ["C", 0.1667, 0.3333, 0.1809], ["C", 0.3333, 0.6667, 0.1809], ["C", 0.3333, 0.1667, 0.1809], ["C", 0.5, 0.5, 0.1809], ["C", 0.6667, 0.8333, 0.1809], ["C", 0.5, 1.0, 0.1809], ["C", 0.6667, 0.3333, 0.1809], ["C", 0.8333, 0.6667, 0.1809], ["C", 0.8333, 0.1667, 0.1809], ["Si", 1.0, 0.5, 0.2228], ["Si", 0.1667, 0.8333, 0.2228], ["Si", 0.0, 0.0, 0.2228], ["Si", 0.1667, 0.3333, 0.2228], ["Si", 0.3333, 0.6667, 0.2228], ["Si", 0.3333, 0.1667, 0.2228], ["Si", 0.5, 0.5, 0.2228], ["Si", 0.6667, 0.8333, 0.2228], ["Si", 0.5, 1.0, 0.2228], ["Si", 0.6667, 0.3333, 0.2228], ["Si", 0.8333, 0.6667, 0.2228], ["Si", 0.8333, 0.1667, 0.2228], ["C", 0.1667, 0.6667, 0.2367], ["C", 0.3333, 0.0, 0.2367], ["C", 0.1667, 0.1667, 0.2367], ["C", 0.3333, 0.5, 0.2367], ["C", 0.5, 0.8333, 0.2367], ["C", 0.5, 0.3333, 0.2367], ["C", 0.6667, 0.6667, 0.2367], ["C", 0.8333, 0.0, 0.2367], ["C", 0.6667, 0.1667, 0.2367], ["C", 0.8333, 0.5, 0.2367], ["C", 0.0, 0.8333, 0.2367], ["C", 0.0, 0.3333, 0.2367], ["H", 0.1667, 0.6667, 0.2604], ["H", 0.3333, 0.0, 0.2604], ["H", 0.1667, 0.1667, 0.2604], ["H", 0.3333, 0.5, 0.2604], ["H", 0.5, 0.8333, 0.2604], ["H", 0.5, 0.3333, 0.2604], ["H", 0.6667, 0.6667, 0.2604], ["H", 0.8333, 0.0, 0.2604], ["H", 0.6667, 0.1667, 0.2604], ["H", 0.8333, 0.5, 0.2604], ["H", 0.0, 0.8333, 0.2604], ["H", 0.0, 0.3333, 0.2604], ["Al", 0.1905, 0.313, 0.9225], ["Y", 0.1212, 0.7598, 0.7504], ["O", 0.688, 0.8544, 0.9662], ["Y", 0.9738, 0.8232, 0.6733], ["O", 0.9396, 0.9889, 0.7349], ["O", 0.3376, 0.2926, 0.9153], ["O", 0.2404, 0.1493, 0.6969], ["O", 0.3087, 0.196, 0.8092], ["Y", 0.5557, 0.4639, 0.7286], ["Y", 0.0659, 0.3739, 0.7899], ["O", 0.2952, 0.6313, 0.6431], ["O", 0.4447, 0.7442, 0.798], ["O", 0.7811, 0.9262, 0.914], ["O", 0.912, 0.7191, 0.7638], ["O", 0.4653, 0.2325, 0.7433], ["O", 0.7773, 0.9671, 0.6895], ["Al", 0.5395, 0.6796, 0.7759], ["O", 0.9818, 0.013, 0.6449], ["O", 0.7392, 0.421, 0.7432], ["O", 0.5358, 0.5069, 0.7831], ["Al", 0.2966, 0.6606, 0.8934], ["O", 0.9332, 0.4443, 0.8199], ["O", 0.391, 0.0005, 0.9177], ["Y", 0.5982, 0.6959, 0.9302], ["Y", 0.968, 0.6577, 0.9281], ["O", 0.3955, 0.003, 0.7012], ["O", 0.6264, 0.5562, 0.8954], ["O", 0.2209, 0.4822, 0.9103], ["O", 0.5422, 0.3556, 0.6859], ["O", 0.2107, 0.0561, 0.8696], ["Al", 0.7732, 0.226, 0.8234], ["O", 0.9055, 0.9116, 0.8578], ["Y", 0.1153, 0.2132, 0.7255], ["O", 0.3514, 0.1805, 0.6428], ["Y", 0.9288, 0.4041, 0.7201], ["Al", 0.9016, 0.1065, 0.6655], ["O", 0.5777, 0.2563, 0.9094], ["O", 0.7078, 0.1995, 0.7149], ["O", 0.2264, 0.3204, 0.7652], ["O", 0.0069, 0.4813, 0.6444], ["O", 0.0852, 0.7584, 0.7038], ["Al", 0.3651, 0.5911, 0.7084], ["O", 0.0327, 0.5335, 0.7617], ["O", 0.3104, 0.6887, 0.8562], ["O", 0.4766, 0.9776, 0.6431], ["O", 0.6786, 0.2588, 0.7931], ["Y", 0.81, 0.5065, 0.7882], ["O", 0.6574, 0.3083, 0.9643], ["Al", 0.1395, 0.4538, 0.6628], ["O", 0.0, 0.9694, 0.7967], ["Y", 0.0653, 0.8364, 0.8553], ["O", 0.8303, 0.6686, 0.9618], ["O", 0.4656, 0.6237, 0.7409], ["O", 0.6753, 0.3581, 0.6414], ["O", 0.1849, 0.8456, 0.9618], ["Y", 0.4603, 0.9642, 0.805], ["O", 0.3321, 0.6815, 0.9648], ["O", 0.2856, 0.458, 0.8164], ["Al", 0.3955, 0.6347, 0.8307], ["Y", 0.2076, 0.0436, 0.9252], ["Al", 0.9379, 0.9721, 0.8942], ["O", 0.0171, 0.5149, 0.9624], ["O", 0.4745, 0.3568, 0.8593], ["Y", 0.7973, 0.9456, 0.822], ["O", 0.3587, 0.159, 0.9634], ["O", 0.7197, 0.8341, 0.7749], ["O", 0.206, 0.0027, 0.7527], ["O", 0.8385, 0.1555, 0.9635], ["O", 0.7603, 0.2865, 0.8603], ["O", 0.8213, 0.6492, 0.6423], ["O", 0.9413, 0.2485, 0.7479], ["O", 0.3467, 0.4242, 0.6984], ["O", 0.6631, 0.8142, 0.6408], ["Al", 0.6538, 0.5067, 0.6605], ["O", 0.2117, 0.889, 0.8063], ["Al", 0.8429, 0.0073, 0.9491], ["Y", 0.5751, 0.0835, 0.8798], ["O", 0.1713, 0.3656, 0.9606], ["Al", 0.5069, 0.3656, 0.8993], ["Al", 0.8659, 0.4751, 0.8538], ["O", 0.903, 0.1783, 0.8118], ["Al", 0.6224, 0.2199, 0.7523], ["O", 0.9741, 0.6127, 0.8781], ["Al", 0.3536, 0.1764, 0.8469], ["Al", 0.6171, 0.5481, 0.8551], ["Al", 0.3271, 0.0912, 0.7224], ["Al", 0.9004, 0.8753, 0.7648], ["O", 0.0517, 0.143, 0.9112], ["O", 0.5641, 0.0293, 0.7611], ["O", 0.7665, 0.5542, 0.8368], ["Y", 0.5797, 0.166, 0.6727], ["O", 0.477, 0.7589, 0.6916], ["O", 0.9991, 0.0058, 0.9632], ["O", 0.0087, 0.271, 0.6868], ["O", 0.6909, 0.6527, 0.6895], ["O", 0.5707, 0.6697, 0.8407], ["Y", 0.2952, 0.8036, 0.6743], ["Al", 0.3551, 0.8442, 0.9406], ["Al", 0.5162, 0.163, 0.945], ["O", 0.8052, 0.1555, 0.6421], ["O", 0.448, 0.0831, 0.8448], ["Al", 0.6429, 0.7891, 0.6778], ["O", 0.5045, 0.5262, 0.9627], ["O", 0.1868, 0.5556, 0.6984], ["Al", 0.3541, 0.3705, 0.7935], ["O", 0.4955, 0.4841, 0.642], ["O", 0.4987, 0.9961, 0.9645], ["O", 0.4578, 0.7828, 0.9128], ["O", 0.6511, 0.0267, 0.8349], ["O", 0.1885, 0.3358, 0.6433], ["Al", 0.1785, 0.5385, 0.9457], ["Y", 0.7461, 0.0295, 0.7358], ["Al", 0.185, 0.0275, 0.791], ["O", 0.0117, 0.8598, 0.9059], ["O", 0.1927, 0.6926, 0.9202], ["O", 0.1453, 0.832, 0.6434], ["Al", 0.3524, 0.3045, 0.6697]]}, "definitions": "The barrier for holes is the channel's valence edge less the insulator's, and that for electrons is the insulator's conduction edge less the channel's. By our own rule, the glass's valence edge passes over one filled level for every 20 anions, which in oxides usually puts it 0.2 to 0.7 eV under the highest, and with nitrogen can put it further. Its conduction edge passes over up to as many empty levels that are spread over fewer than ten atoms.", "run_times": ["r²SCAN and HSE06 on the channel's crystal (8 atoms): 8 s on 16 vCPUs (Intel Xeon).", "melt, quench and vibrations of the glass with PET-MAD, 6 runs (110 atoms): 780 to 2,327 s each on 4 vCPUs (AMD EPYC, Intel Xeon).", "r²SCAN relaxation of the glass in the DFT code, 6 runs (110 atoms): 88 to 298 s each on 16 vCPUs (AMD EPYC, Intel Xeon).", "levels of the glass in the DFT code, once with HSE06 and twice with dielectric-dependent PBE0, 6 runs (110 atoms): 151 to 569 s each on 16 vCPUs (AMD EPYC).", "melt and quench of the insulator on the channel with PET-MAD, 10 runs (285 atoms): 1,357 to 2,063 s each on 16 vCPUs (AMD EPYC, Intel Xeon).", "r²SCAN relaxation of the stack in the DFT code, 10 runs (381 atoms): 159 to 447 s each on 16 vCPUs (AMD EPYC, Intel Xeon)."]}